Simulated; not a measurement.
{"material": "amorphous SiO₂/largely crystalline HfO₂ with an oxide layer of 75% W and 25% Rb", "family": "dipole layers between amorphous silica and largely crystalline hafnia", "design": {"dopant": "W", "codopant": "Rb", "share": 25}, "added_cations_1e14_per_cm2": {"Rb": 1.81, "W": 5.44}, "method": "Learned potentials made this structure. NEP89 quenched the two films, and PET-MAD relaxed them, and then, with every mass set to 25 u, melted the middle of the stack at 5000 K, held it at 3200 K for 4.5 ps, cooled it to 1400 K in 9 ps and then to 100 K, and relaxed it. r²SCAN at 500 eV (PAW, Γ point, dipole correction) then relaxed it for up to 12 steps, towards 0.12 eV/Å. Atoms tagged 0 stayed where the potentials put them, and those tagged 2 moved as one body. The undoped stacks' and crystalline oxides' values were calculated beforehand in the DFT code, with the same PAW files. A threshold shift is the vacuum step of a blank, which is the same stack with a layer of HfO₂, less this stack's.", "check_against_measurements": "This method missed its check: for six elements, differences between mean shifts were 0.32 V off, where 0.25 was allowed and predicting no change gives 0.44. That supports a large change's direction, and not its size. The other quantities are unchecked. No measured shift was compared for Rb. No measured shift was compared for W.", "limits": "There is no silicon channel, gate metal or fixed charge, and the layer was put at the interface by hand. The potentials have no explicit long-range electrostatics. PET-MAD's energies favour large dipoles more than r²SCAN's do, so it probably exaggerates differences between layers. The slab's free faces can set its gap. The melt's height is fixed by an assumed volume for each oxide, which the added thickness mostly repeats.", "note": "This is one small glass. Its step scatters from glass to glass by 0.6 to 1.2 V, depending on the layer, so only the mean of many is a prediction. A state's shares are as the DFT code divides it among the atoms, and another division would give other shares.", "zero_of_the_shifts": "The blank only adds HfO₂ to HfO₂, which should shift nothing, yet its vacuum step lies 0.26 ± 0.05 V from that of the stack with no layer, for an unknown cause. So the zero of these shifts is unsure by about that much, and those from the blank were mostly more negative than the measured ones.", "threshold_shift_of_all_cells_V": {"mean": -0.943, "standard_error": 0.091, "cells": 125, "mean_from_the_stack_with_no_layer": -0.665}, "r2SCAN": {"vacuum_step_hafnia_less_silica_eV": -0.869, "slab_gap_eV": 3.217, "highest_filled_state_shares": {"O": 0.95, "Si": 0.0, "Hf": 0.05, "W": 0.0, "Rb": 0.0}, "lowest_empty_state_shares": {"O": 0.38, "Si": 0.0, "Hf": 0.09, "W": 0.54, "Rb": 0.0}, "threshold_shift_V": -0.651, "largest_force_left_eV_per_angstrom": 0.108, "dopants": {"Rb": {"effective_coordination_number": 4.97, "oxygen_bond_angstrom": 2.939, "share_of_its_oxygens_on_Si": 0.18, "share_of_its_oxygens_on_Hf": 0.36}, "W": {"effective_coordination_number": 4.49, "oxygen_bond_angstrom": 1.834, "share_of_its_oxygens_on_Si": 0.07, "share_of_its_oxygens_on_Hf": 0.69}}, "Si_O_Si_bridges": 47, "oxygens_on_one_Si": 2, "O_O_bonds": 0}, "structure_from_the_learned_potentials": {"cell_angstrom": [10.5, 10.5, 31.0], "elements": "O Si O Si O O O Si O O Si Si O O Si Si O Si O Si O O O O O O Si O O Si Si O Si O O O O O O O O O Si O Si Si Si Si O O O O O O O O Si Si O O O O Si Si O O Si O O O O Si O O Hf O Hf O O O O O O O Hf Hf O Hf O O O O O O O O O O O Hf O Hf O O O Hf Hf O Hf O Hf O O O O Hf O O O O O Hf Hf Hf O Hf O Hf O O O O O Hf Hf O Hf Hf Hf O Hf O Hf O W O O O O O O O Rb O W O W O W O O O O O O O Rb O W W O", "tags": "100110101110011100010110001110011100100000011001011110001000101100111110121121111111111222122111222222212111222122212121222111112221211222211122111111111111111111111111111", "positions_angstrom": [[6.044, 1.022, 12.46], [8.084, 5.656, 6.834], [2.458, 1.23, 8.03], [0.757, 1.667, 12.047], [4.054, 6.096, 10.151], [4.621, 7.228, 5.739], [2.559, 3.146, 10.061], [8.967, 0.831, 7.418], [3.986, 7.319, 12.441], [5.751, 8.044, 10.575], [3.024, 3.423, 11.594], [7.81, 8.662, 7.035], [7.625, 8.585, 8.668], [8.457, 6.697, 10.936], [3.108, 6.377, 11.449], [6.567, 9.149, 9.741], [8.011, 5.58, 8.462], [2.859, 3.557, 6.001], [8.404, 7.239, 6.507], [8.028, 6.293, 12.467], [5.014, 1.647, 7.476], [10.482, 8.619, 13.684], [9.937, 2.606, 12.079], [6.356, 9.006, 6.403], [0.539, 3.223, 8.198], [4.599, 8.04, 8.202], [5.945, 2.356, 11.528], [9.273, 4.323, 10.296], [6.4, 6.324, 12.478], [5.016, 5.669, 6.153], [3.93, 6.607, 8.628], [7.372, 9.991, 10.863], [1.232, 7.391, 9.448], [2.722, 4.944, 12.059], [9.648, 1.973, 6.469], [4.716, 5.544, 7.731], [1.011, 0.964, 10.591], [10.43, 6.488, 9.186], [6.643, 5.344, 6.069], [5.637, 10.237, 8.992], [2.336, 6.854, 8.386], [2.965, 3.714, 7.612], [6.07, 1.26, 8.623], [7.326, 3.136, 11.743], [5.538, 7.653, 12.136], [10.417, 3.417, 6.68], [4.815, 8.59, 6.673], [9.907, 9.83, 12.824], [9.85, 0.458, 8.712], [9.92, 9.588, 11.208], [8.369, 10.266, 13.236], [2.066, 2.48, 12.505], [1.779, 7.153, 10.965], [3.967, 4.629, 5.406], [7.546, 1.38, 7.976], [0.984, 8.976, 9.278], [6.979, 10.202, 12.413], [3.644, 0.997, 6.888], [3.87, 9.921, 6.458], [9.304, 4.615, 6.449], [4.58, 3.123, 11.899], [1.226, 3.705, 5.697], [9.043, 5.812, 9.693], [8.829, 3.693, 11.714], [8.76, 9.914, 6.63], [3.258, 1.998, 5.641], [0.168, 10.231, 9.907], [6.051, 8.964, 12.976], [5.877, 2.142, 9.933], [8.758, 4.886, 12.815], [0.431, 0.548, 13.154], [2.073, 2.758, 8.564], [3.053, 6.876, 16.903], [3.246, 9.08, 23.772], [10.176, 1.24, 21.389], [8.579, 8.532, 18.21], [1.493, 7.965, 24.058], [1.542, 7.604, 21.94], [10.298, 3.027, 19.95], [3.059, 3.199, 20.306], [9.302, 0.238, 19.216], [8.774, 4.954, 18.433], [2.805, 9.683, 21.349], [4.978, 2.527, 21.817], [3.289, 6.288, 21.406], [2.278, 0.632, 18.153], [4.976, 0.09, 21.868], [10.244, 0.052, 25.161], [8.493, 4.15, 25.587], [4.992, 4.149, 25.594], [6.639, 5.018, 19.85], [8.495, 1.344, 25.536], [1.496, 9.404, 25.585], [5.025, 7.718, 21.773], [5.799, 2.331, 15.474], [3.905, 5.504, 19.422], [10.243, 9.08, 23.771], [8.492, 9.402, 25.587], [4.993, 6.592, 25.537], [3.245, 5.3, 25.163], [10.241, 1.302, 23.576], [3.246, 0.049, 25.163], [1.491, 6.594, 25.53], [1.454, 5.149, 21.104], [1.49, 1.345, 25.533], [10.306, 6.393, 21.507], [8.304, 3.789, 20.017], [8.636, 5.222, 21.404], [6.744, 0.05, 25.163], [3.246, 3.83, 23.772], [8.492, 2.714, 24.061], [8.509, 7.706, 21.953], [6.74, 3.831, 23.773], [3.245, 1.303, 23.581], [4.994, 9.401, 25.59], [3.21, 1.3, 21.4], [6.738, 6.554, 23.581], [4.958, 5.172, 21.704], [6.741, 9.081, 23.771], [3.892, 0.578, 19.488], [10.243, 6.552, 23.576], [8.492, 7.965, 24.061], [6.742, 5.299, 25.165], [8.463, 9.066, 20.321], [3.375, 3.765, 15.58], [7.718, 6.562, 18.067], [7.107, 7.466, 19.861], [4.733, 9.304, 20.332], [1.496, 4.152, 25.587], [3.245, 6.553, 23.579], [4.997, 1.344, 25.539], [4.862, 3.307, 18.065], [8.495, 6.591, 25.531], [5.063, 3.742, 20.082], [6.731, 6.327, 21.469], [10.245, 3.828, 23.772], [4.994, 7.963, 24.062], [1.495, 2.714, 24.059], [10.245, 5.3, 25.16], [1.418, 2.192, 22.041], [6.698, 1.091, 21.444], [8.248, 0.348, 16.53], [4.993, 2.713, 24.063], [6.742, 1.305, 23.579], [9.721, 7.458, 15.043], [4.761, 8.66, 18.298], [0.468, 0.621, 17.092], [8.431, 7.304, 13.624], [3.103, 7.702, 19.903], [8.539, 2.544, 21.824], [1.194, 5.123, 18.464], [6.762, 2.464, 19.895], [0.57, 3.519, 15.7], [6.634, 10.001, 20.065], [9.487, 10.111, 17.45], [3.552, 1.002, 16.608], [4.176, 6.923, 18.17], [5.769, 6.321, 17.483], [1.431, 3.795, 19.501], [10.214, 8.739, 16.276], [0.355, 6.187, 15.024], [10.448, 7.644, 19.976], [8.392, 6.828, 16.172], [1.38, 0.679, 20.075], [8.396, 0.071, 21.747], [1.593, 9.213, 18.551], [5.76, 9.81, 15.827], [10.484, 9.669, 21.307], [4.397, 2.655, 16.431], [1.401, 9.017, 20.353], [1.842, 2.62, 18.149]]}, "structure_after_r2SCAN": {"cell_angstrom": [10.5, 10.5, 31.0], "elements": "O Si O Si O O O Si O O Si Si O O Si Si O Si O Si O O O O O O Si O O Si Si O Si O O O O O O O O O Si O Si Si Si Si O O O O O O O O Si Si O O O O Si Si O O Si O O O O Si O O Hf O Hf O O O O O O O Hf Hf O Hf O O O O O O O O O O O Hf O Hf O O O Hf Hf O Hf O Hf O O O O Hf O O O O O Hf Hf Hf O Hf O Hf O O O O O Hf Hf O Hf Hf Hf O Hf O Hf O W O O O O O O O Rb O W O W O W O O O O O O O Rb O W W O", "tags": "100110101110011100010110001110011100100000011001011110001000101100111110121121111111111222122111222222212111222122212121222111112221211222211122111111111111111111111111111", "positions_angstrom": [[6.052, 1.032, 12.47], [8.084, 5.656, 6.834], [2.458, 1.23, 8.03], [0.804, 1.672, 12.035], [4.063, 6.09, 10.147], [4.621, 7.228, 5.739], [2.576, 3.148, 10.054], [8.967, 0.831, 7.418], [4.013, 7.304, 12.438], [5.768, 8.043, 10.584], [3.065, 3.42, 11.583], [7.81, 8.662, 7.035], [7.625, 8.585, 8.668], [8.489, 6.714, 10.967], [3.125, 6.372, 11.448], [6.571, 9.153, 9.746], [8.011, 5.58, 8.462], [2.859, 3.557, 6.001], [8.404, 7.239, 6.507], [8.078, 6.31, 12.514], [5.014, 1.647, 7.476], [10.513, 8.638, 13.659], [10.021, 2.649, 12.042], [6.356, 9.006, 6.403], [0.539, 3.223, 8.198], [4.599, 8.04, 8.202], [5.985, 2.359, 11.527], [9.268, 4.336, 10.29], [6.448, 6.345, 12.509], [5.016, 5.669, 6.153], [3.93, 6.607, 8.628], [7.374, 10.004, 10.865], [1.233, 7.389, 9.452], [2.738, 4.934, 12.057], [9.648, 1.973, 6.469], [4.716, 5.544, 7.731], [1.043, 0.957, 10.579], [10.43, 6.488, 9.186], [6.643, 5.344, 6.069], [5.637, 10.237, 8.992], [2.336, 6.854, 8.386], [2.965, 3.714, 7.612], [6.07, 1.26, 8.623], [7.386, 3.097, 11.748], [5.567, 7.652, 12.15], [10.417, 3.417, 6.68], [4.815, 8.59, 6.673], [9.921, 9.852, 12.816], [9.85, 0.458, 8.712], [9.918, 9.61, 11.202], [8.38, 10.266, 13.244], [2.142, 2.443, 12.493], [1.794, 7.147, 10.963], [3.967, 4.629, 5.406], [7.546, 1.38, 7.976], [0.984, 8.976, 9.278], [6.986, 10.211, 12.417], [3.644, 0.997, 6.888], [3.87, 9.921, 6.458], [9.304, 4.615, 6.449], [4.628, 3.154, 11.881], [1.226, 3.705, 5.697], [9.038, 5.828, 9.704], [8.87, 3.702, 11.718], [8.76, 9.914, 6.63], [3.258, 1.998, 5.641], [0.177, 10.238, 9.903], [6.072, 8.971, 12.982], [5.898, 2.14, 9.935], [8.786, 4.886, 12.82], [0.443, 0.568, 13.142], [2.073, 2.758, 8.564], [3.526, 6.85, 17.072], [3.764, 9.081, 23.948], [10.683, 1.256, 21.575], [9.098, 8.502, 18.374], [2.012, 7.967, 24.233], [2.064, 7.611, 22.108], [10.796, 3.024, 20.106], [3.589, 3.183, 20.475], [9.862, 0.189, 19.374], [9.268, 4.998, 18.576], [3.324, 9.692, 21.534], [5.498, 2.533, 21.986], [3.817, 6.307, 21.582], [2.775, 0.628, 18.319], [5.498, 0.097, 22.033], [10.763, 0.054, 25.336], [9.011, 4.152, 25.762], [5.51, 4.151, 25.77], [7.15, 5.039, 20.015], [9.014, 1.346, 25.711], [2.015, 9.406, 25.76], [5.536, 7.72, 21.946], [6.386, 2.242, 15.71], [4.398, 5.514, 19.625], [10.762, 9.082, 23.947], [9.011, 9.404, 25.762], [5.512, 6.594, 25.712], [3.764, 5.301, 25.338], [10.759, 1.304, 23.751], [3.764, 0.051, 25.339], [2.009, 6.596, 25.705], [1.959, 5.146, 21.27], [2.008, 1.347, 25.708], [10.819, 6.408, 21.689], [8.817, 3.817, 20.159], [9.164, 5.237, 21.548], [7.263, 0.052, 25.338], [3.765, 3.832, 23.947], [9.011, 2.716, 24.236], [9.028, 7.717, 22.122], [7.258, 3.833, 23.949], [3.764, 1.305, 23.756], [5.513, 9.403, 25.765], [3.737, 1.311, 21.582], [7.257, 6.555, 23.756], [5.48, 5.176, 21.888], [7.26, 9.083, 23.946], [4.39, 0.57, 19.657], [10.762, 6.554, 23.752], [9.011, 7.967, 24.236], [7.261, 5.301, 25.34], [8.969, 9.074, 20.486], [3.949, 3.67, 15.67], [8.161, 6.572, 18.248], [7.586, 7.492, 20.039], [5.262, 9.322, 20.495], [2.015, 4.154, 25.762], [3.764, 6.555, 23.754], [5.516, 1.346, 25.714], [5.361, 3.322, 18.222], [9.014, 6.593, 25.706], [5.576, 3.752, 20.242], [7.236, 6.335, 21.645], [10.763, 3.83, 23.947], [5.512, 7.965, 24.237], [2.014, 2.716, 24.235], [10.763, 5.302, 25.335], [1.932, 2.208, 22.202], [7.218, 1.112, 21.613], [8.724, 0.387, 16.773], [5.511, 2.715, 24.239], [7.261, 1.307, 23.754], [9.873, 7.482, 15.072], [5.253, 8.66, 18.45], [0.984, 0.568, 17.218], [8.493, 7.279, 13.708], [3.628, 7.726, 20.073], [9.054, 2.558, 21.99], [1.695, 5.098, 18.644], [7.28, 2.49, 20.06], [1.155, 3.654, 15.905], [7.153, 10.032, 20.226], [9.99, 10.082, 17.595], [4.089, 0.968, 16.802], [4.638, 6.93, 18.351], [6.216, 6.29, 17.681], [1.942, 3.789, 19.702], [10.521, 8.738, 16.27], [0.484, 6.194, 15.007], [10.954, 7.668, 20.165], [8.597, 6.935, 16.281], [1.887, 0.662, 20.243], [8.914, 0.081, 21.906], [2.083, 9.204, 18.727], [6.3, 9.725, 15.978], [11.011, 9.686, 21.524], [4.95, 2.605, 16.603], [1.905, 9.048, 20.538], [2.344, 2.61, 18.341]]}, "run_times": ["melt and quench of 2 cells with the learned potential PET-MAD, 64 runs (171 atoms): 2,789 to 5,677 s each on 4 vCPUs (AMD EPYC, Intel Xeon).", "r²SCAN relaxation, 128 runs (171 atoms): 146 to 1,477 s each on 16 vCPUs (AMD EPYC, Intel Xeon).", "HSE06 single point, 4 runs (171 atoms): 483 to 1,180 s each on 16 vCPUs (AMD EPYC, Intel Xeon)."]}